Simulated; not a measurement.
{"formula": "Cs2LiPuI6", "space_group": "C2/m", "property": "a calculation that gave no result", "of": {"calculation": "the phonons' Boltzmann equation", "settings": {"functional": "r2SCAN", "temperature": 300, "grain": 100}}, "method": {"name": "the phonons' Boltzmann equation, for the crystal as relaxed in r²SCAN+rVV10", "program": "dft"}, "notes": ["The remaining notes are on the crystal's structure and ground state.", "A partly filled 5f shell has several states in r²SCAN, and a calculation can end in one that is up to 0.1 eV per atom above the lowest, with another gap and another ranking of the magnetic orders. An order of the 5f electrons can distort a crystal far more here than it really does: in our tests it strained a cubic one by 3.5%.", "r²SCAN puts the filled 5f levels of plutonium too high and the empty ones too low, so the real gap may be much wider than r²SCAN's, as it was by 1.5 to 2 eV in our tests of three dioxides.", "With spin–orbit coupling a gap in r²SCAN+rVV10 is usually too narrow, so it needn't be nearer the real one than the gap without.", "r²SCAN+rVV10 can choose the wrong magnetic order, or give one to a crystal that really has none."], "caution": "The crystal's structure or ground state is in some doubt; see the notes after the results.", "structure": {"cell": {"a": 14.302, "b": 8.311, "c": 7.198, "beta": 94.5}, "sites": [["Cs", "4i", 0.3359, 0, 0.2573], ["Li", "2a", 0, 0, 0], ["Pu", "2c", 0, 0, 0.5], ["I", "4i", 0.1696, 0, 0.7902], ["I", "8j", 0.0862, 0.2551, 0.2569]], "relaxed_in": "r²SCAN+rVV10", "starting_structure": "a calculated one from the Alexandria database"}, "ground_state": {"method": "r²SCAN+rVV10", "program": "dft", "energy_above_hull_meV_per_atom": 0, "magnetic_order": "antiferromagnetic", "kind_of_order_is_decided_in_this_method": false}, "notes_on_the_results": {"notes": ["It was stopped before it finished.", "The remaining notes are on the crystal's structure and ground state.", "The crystal's relaxation began in space group P-3m1 with 10 atoms in the primitive cell, and didn't keep that symmetry.", "The ground state's moments on plutonium are the spins alone, without the orbital moments that spin–orbit coupling brings. The real moments on plutonium, and their order, may be quite different, or they may vanish.", "The magnetic order is undecided, since the lowest states are too close to rank with confidence.", "The ground state's band edges weren't searched for again with spin–orbit coupling, so its gap with that may be too wide."]}, "run_times": {"this_calculation": ["PBEsol+U single point, with its SCF unconverged (20 atoms, 18 k-points, spin-polarised): 7.9 min on 4 vCPUs (Intel Xeon).", "Drawing of randomly displaced supercells: 2 s on 4 vCPUs (Intel Xeon).", "PBEsol+U single point (20 atoms, 18 k-points, spin-polarised): 2.5 min on 16 vCPUs (Intel Xeon).", "PBEsol+U single point, 3 runs (20 atoms, spin-polarised): from 44 s (12 k-points, light settings) to 85 s (18 k-points) on 4 vCPUs (Intel Xeon), summing to 3.0 min.", "r²SCAN+rVV10 single point, with its SCF unconverged, 35 runs (spin-polarised): from 25 min (60 atoms, 4 k-points) to 74 min (60 atoms, 6 k-points) on 16 vCPUs (Intel Xeon), summing to 21 h.", "r²SCAN+rVV10 single point, with its SCF unconverged, 7 runs (100 atoms, spin-polarised): from 39 min (4 k-points) to 8.2 h (2×2×2 k-mesh) on 32 vCPUs (Intel Xeon), summing to 20 h.", "r²SCAN+rVV10 single point, 8 runs (spin-polarised): from 23 min (60 atoms, 4 k-points) to 2.5 h (100 atoms, 1 k-point) on 16 vCPUs (Intel Xeon), summing to 7.0 h.", "r²SCAN+rVV10 single point, 6 runs (spin-polarised): from 69 min (60 atoms, 4 k-points) to 6.7 h (100 atoms, 4 k-points) on 32 vCPUs (Intel Xeon), summing to 20 h.", "PBEsol+U search for the lowest filling of the orbitals, 2 runs (20 atoms, 3 k-points, spin-polarised, light settings): 34 s to 2.6 min each on 4 vCPUs (Intel Xeon).", "PBEsol+U relaxation, 2 runs (20 atoms, spin-polarised): 2.2 min (48 k-points, 2 steps) and 4.5 min (18 k-points, 10 steps) on 16 vCPUs (Intel Xeon).", "PBEsol+U single point with band energies, 2 runs (20 atoms, 48 k-points, spin-polarised): 74 s (bands at 37 k-points) and 82 s (bands at 42 k-points) on 16 vCPUs (Intel Xeon).", "PBEsol+U DFPT permittivity and Born charges with their ground state (20 atoms, 24 k-points, 96-point k-mesh for the field's response in a reduced basis, spin-polarised): 26 min on 16 vCPUs (Intel Xeon).", "r²SCAN+rVV10 single point, out of memory, 2 runs (100 atoms, 2×2×2 k-mesh, spin-polarised): 3 s each on 32 vCPUs (Intel Xeon).", "Together these used 1728 vCPU-hours."]}}